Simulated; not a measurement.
{"formula": "C20H20F4N8O10", "space_group": "P-1", "property": "orbital make-up of the electronic states", "method": {"name": "r²SCAN+rVV10, with Löwdin's projections of the states", "program": "our DFT code", "known_error": "In our tests on 61 crystals, our DFT code and VASP agreed within 0.05 eV on a centre and 1 point on a share nine times in ten, but another choice of orbitals often changes a share by 10 to 60% of itself, and typically moves a centre by 0.1 eV, or by 0.3 for an early metal's d and 0.7 for a metal's p."}, "notes": ["Our DFT code projects the states on free atoms' orbitals, made orthogonal by Löwdin's method, and our own script averages over energy, so counts and shares are approximate.", "A shell's centre is the mean energy of the middle 80% of its filled states, over all its element's atoms, and its marks are the means around their 10% and 90% points. Its count includes its share of the bonds, so a formally empty shell has one too.", "Energies are from the valence-band top, and states are counted down to −12 eV. A shell may have gaps between its marks, so its centre is a mean and needn't be a level. Weight in a distant band can pull a mark far out, and the centre too.", "The shares of the highest filled and the lowest empty state are means over any states that are degenerate with them. Those within 0.3 eV can differ, since a flatter band nearby can outweigh that state.", "The rest of the states lies in shells that aren't named, such as most elements' outer s, or in no orbital, as between the atoms.", "The remaining notes are on the crystal's structure and ground state.", "In a crystal of molecules, the gap in r²SCAN+rVV10 was typically 35 to 45% narrower than by G₀W₀ in our tests."], "caution": "Some of these results are doubtful; see the notes after them.", "structure": {"cell": {"a": 6.844, "b": 8.408, "c": 10.114, "alpha": 97.88, "beta": 97.92, "gamma": 99.06}, "sites": [["C", "2i", 0.0228, 0.1481, 0.0877], ["C", "2i", 0.1276, 0.7347, 0.4935], ["C", "2i", 0.1398, 0.9951, 0.9121], ["C", "2i", 0.2039, 0.645, 0.2663], ["C", "2i", 0.2895, 0.3222, 0.7094], ["C", "2i", 0.2911, 0.9299, 0.373], ["C", "2i", 0.291, 0.8125, 0.268], ["C", "2i", 0.3276, 0.5451, 0.8916], ["C", "2i", 0.4178, 0.6496, 0.8192], ["C", "2i", 0.4525, 0.5963, 0.6852], ["H", "2i", 0.0265, 0.7366, 0.8852], ["H", "2i", 0.0669, 0.4997, 0.3899], ["H", "2i", 0.1569, 0.1448, 0.1598], ["H", "2i", 0.1742, 0.999, 0.8106], ["H", "2i", 0.1977, 0.3029, 0.8923], ["H", "2i", 0.2091, 0.9825, 0.5595], ["H", "2i", 0.2752, 0.9885, 0.9806], ["H", "2i", 0.2976, 0.5807, 0.9931], ["H", "2i", 0.3524, 0.0577, 0.375], ["H", "2i", 0.4022, 0.3871, 0.5422], ["O", "2i", 0.0553, 0.701, 0.5934], ["O", "2i", 0.0744, 0.1455, 0.9546], ["O", "2i", 0.1936, 0.5329, 0.1725], ["O", "2i", 0.2293, 0.1781, 0.6592], ["O", "2i", 0.4638, 0.315, 0.3861], ["N", "2i", 0.1305, 0.6183, 0.3844], ["N", "2i", 0.2111, 0.8902, 0.4829], ["N", "2i", 0.2686, 0.3841, 0.8376], ["N", "2i", 0.3804, 0.4328, 0.6386], ["F", "2i", 0.373, 0.8458, 0.16], ["F", "2i", 0.4774, 0.8083, 0.869]], "relaxed_in": "r²SCAN+rVV10", "starting_structure": "a measured one from the Crystallography Open Database"}, "values": {"filled_shells": {"C 2p": {"electrons_per_atom": 2.2, "centre_eV": -5.79, "lower_mark_eV": -9.7, "upper_mark_eV": -1.5}, "H 1s": {"electrons_per_atom": 0.6, "centre_eV": -6.21, "lower_mark_eV": -9.9, "upper_mark_eV": -2.3}, "O 2p": {"electrons_per_atom": 4.6, "centre_eV": -3.38, "lower_mark_eV": -7.1, "upper_mark_eV": -0.8}, "N 2p": {"electrons_per_atom": 3.6, "centre_eV": -6.06, "lower_mark_eV": -10.9, "upper_mark_eV": -1.3}, "F 2p": {"electrons_per_atom": 5.2, "centre_eV": -6.0, "lower_mark_eV": -9.4, "upper_mark_eV": -3.4}}, "shares_within_0.3_eV_of_the_valence_band_top_percent": {"C 2p": 37, "O 2p": 35, "N 2p": 16, "F 2p": 7, "H 1s": 3, "the rest": 2}, "shares_within_0.3_eV_of_the_conduction_band_bottom_percent": {"C 2p": 64, "N 2p": 17, "O 2p": 13, "F 2p": 1, "the rest": 5}, "shares_of_the_highest_filled_state_percent": {"O 2p": 49, "C 2p": 29, "H 1s": 8, "N 2p": 7, "F 2p": 3, "the rest": 3}, "shares_of_the_lowest_empty_state_percent": {"C 2p": 64, "N 2p": 17, "O 2p": 12, "F 2p": 1, "H 1s": 1, "the rest": 5}}, "ground_state": {"method": "r²SCAN+rVV10", "program": "our DFT code", "energy_above_hull_meV_per_atom": 218, "magnetic_order": "none"}, "notes_on_the_results": {"notes": ["What a shell has below the lowest energy that is counted, as in the 2s bands of N, O and F, is left out, so its count can be short. That limit may run through a band here, so the marks and centres of N 2p may depend on it.", "The remaining notes are on the crystal's structure and ground state.", "Its volume ends 5% smaller than in the measured structure from which it began. The calculation leaves out thermal and zero-point expansion."]}, "run_times": {"this_property": ["Our DFT code, r²SCAN+rVV10 single point with density of states (62 atoms, 36 k-points, 378-point k-mesh for the density of states): 5.0 min on 16 vCPUs (Intel Xeon)."]}}